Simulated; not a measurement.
{"formula": "CsNa2NpI8", "space_group": "P2/m", "property": "orbital make-up of the electronic states", "method": {"name": "r²SCAN+U (U = 1 eV on Np), with Löwdin's projections of the states", "program": "dft", "known_error": "We haven't tested it with a U on an f shell, and without a U another choice of orbitals often changes a share by 10 to 60% of itself, and typically moves a centre by 0.1 eV, or by 0.3 for an early metal's d and 0.7 for a metal's p."}, "notes": ["The DFT code projects the states on free atoms' orbitals, made orthogonal by Löwdin's method, and our own script averages over energy, so counts and shares are approximate.", "The remaining notes are on the crystal's structure and ground state.", "The ground state's moments on neptunium are the spins alone, without the orbital moments that spin–orbit coupling brings. The real moments on neptunium, and their order, may be quite different, or they may vanish.", "r²SCAN+U can choose the wrong magnetic order, or give one to a crystal that really has none."], "caution": "The crystal's structure or ground state is in some doubt; see the notes after the results.", "structure": {"cell": {"a": 6.781, "b": 10.75, "c": 7.692, "beta": 91.57}, "sites": [["Cs", "1a", 0, 0, 0], ["Na", "2l", 0.5, 0.2709, 0.5], ["Np", "1b", 0, 0.5, 0], ["I", "2m", 0.2495, 0, 0.4869], ["I", "2n", 0.2486, 0.5, 0.3308], ["I", "4o", 0.2472, 0.2993, 0.8457]], "relaxed_in": "r²SCAN+U (U = 1 eV on Np)", "starting_structure": "a calculated one from the Alexandria database"}, "values": {"filled_shells": null, "shares_of_the_band_edges_percent": null}, "ground_state": {"method": "r²SCAN+U", "program": "dft", "energy_above_hull_meV_per_atom": 84, "magnetic_order": "antiferromagnetic"}, "notes_on_the_results": {"notes": ["A run for this analysis departs from the ground state's: the bands overlap by at least 0.01 eV where they had a gap of 0.11, though this report still divides filled states from empty ones at the valence-band top. So one of the two isn't converged, or they are in different states. For that reason its figures, which follow, don't count as the crystal's values. Filled states per atom, of the shells that this analysis covers, with their centre, and in brackets their mean energies around the 10% and the 90% mark: Cs 5p, 6.0 electrons at −8.17 eV (−8.22 to −8.14); Np 6d, 2.3 electrons at −3.65 eV (−12.09 to −1.73); Np 5f, 3.9 electrons at −2.14 eV (−2.56 to −1.21); I 5p, 5.4 electrons at −1.92 eV (−3.08 to −0.94). Energies are from the valence-band top, and states are counted down to −12 eV, or −17 for Cs 5p, Np 6d and I 5p. A shell may have gaps between its marks, and a little weight in a distant band can pull either one far out. The d shell of Np is wide enough to take in part of its neighbours' states, so its count can be too high. The U lowers the filled states of the shell that it acts on and raises the empty ones, so these figures depend on its size. In reality the 5f states of Np are much changed by spin–orbit coupling and by correlation, which are left out, so their figures are only a rough guide.", "A run for this analysis departs from the ground state's: the bands overlap by at least 0.01 eV where they had a gap of 0.11, though this report still divides filled states from empty ones at the valence-band top. So one of the two isn't converged, or they are in different states. For that reason its figures, which follow, don't count as the crystal's values. States within 0.3 eV of the valence-band top: 96% I 5p, 1% Np 5f and 3% in other orbitals. The highest filled state itself is 97% I 5p and 3% in other orbitals. States within 0.3 eV of the conduction-band bottom: 78% I 5p, 19% Np 5f and 3% in other orbitals. The lowest empty state itself is 96% I 5p and 4% in other orbitals. The analysis covers only Np 6d, Np 5f and I 5p, so any other shell, such as the s of Cs, Na and Np, counts among the other orbitals, however large its part. The U lowers the filled states of the shell that it acts on and raises the empty ones, so these figures depend on its size. In reality the 5f states of Np are much changed by spin–orbit coupling and by correlation, which are left out, so their figures are only a rough guide.", "The remaining notes are on the crystal's structure and ground state.", "The electrons with a U may settle in several states, and this is the lowest that a search found in this cell."]}, "run_times": {"this_property": ["r²SCAN+U single point with density of states, 2 runs (24 atoms, 192-point k-mesh for the density of states, spin-polarised): 6.4 min (36 k-points) and 9.3 min (72 k-points) on 16 vCPUs (Intel Xeon)."]}}